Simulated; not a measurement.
{"formula": "ThPu2Se3", "space_group": "C2/m", "property": "Bader charges", "method": {"name": "r²SCAN+rVV10, with Bader's analysis of the density", "program": "our DFT code", "known_error": "In our tests on over 100 crystals, our DFT code's and VASP's mean charges of an element differed by 0.01 e in the median, and by about 0.3 e at most, in perchlorates, where our DFT code's match a calculation with all the electrons."}, "notes": ["Sites are numbered by element in the order of the structure's list, and are given only where an element's atoms differ by 0.05 e or more.", "A Bader charge is not an oxidation state: in a salt it's usually smaller, and in an alloy it also counts how the atoms share the space.", "Our own script averages the atoms' charges, and gives any maximum of the density on a bond between two like atoms of a non-metal or metalloid to those atoms.", "Electrons between the atoms, as in an electride, count as an atom's unless the density has a maximum there.", "The values leave out spin–orbit coupling.", "The remaining notes are on the crystal's structure and ground state.", "A partly filled 5f shell has several states in r²SCAN, and a calculation can end in one that is up to 0.1 eV per atom above the lowest, with another gap and another ranking of the magnetic orders. In our tests, r²SCAN's volumes for metals with moments on plutonium ran from 6% too small to 10% too large. An order of the 5f electrons can distort a crystal far more here than it really does: in our tests it strained a cubic one by 3.5%.", "The ground state's moments on plutonium are the spins alone, without the orbital moments that spin–orbit coupling brings. The real moments on plutonium, and their order, may be quite different, and in many such metals they vanish.", "DFT can miss strong correlation in the 5f bands of plutonium, so the real states at the Fermi level may be quite different.", "r²SCAN+rVV10 can give a metal moments that are too large, or that the real one lacks, and can choose the wrong order."], "caution": "The crystal's structure or ground state is in some doubt; see the notes after the results.", "values": {"mean_charges_e": {"Th": 1.75, "Pu": 1.36, "Se": -1.49}, "charges_of_unlike_sites_e": {"Se1": -1.41, "Se2": -1.53}, "mean_basin_volumes_Å3": {"Th": 24.0, "Pu": 22.0, "Se": 28.0}}, "structure": {"cell": {"a": 7.405, "b": 4.062, "c": 10.107, "beta": 92.01}, "sites": [["Th", "2a", 0, 0, 0], ["Pu", "4i", 0.3327, 0, 0.6638], ["Se", "2c", 0, 0, 0.5], ["Se", "4i", 0.333, 0, 0.1723]], "relaxed_in": "r²SCAN+rVV10", "starting_structure": "a guess, made by putting other elements into another crystal's structure, and relaxing or resizing it with learned potentials"}, "ground_state": {"method": "r²SCAN+rVV10", "program": "our DFT code", "energy_above_hull_meV_per_atom": 10, "magnetic_order": "antiferromagnetic"}, "notes_on_the_results": {"notes": ["The remaining notes are on the crystal's structure and ground state.", "The crystal's relaxation began in space group P-3m1 with 6 atoms in the primitive cell, and didn't keep that symmetry.", "The pattern of the opposed spins is in doubt, since the order that was lowest in rougher runs seems to lack a change of structure by which the ground state gained."]}, "run_times": {"this_property": ["Our DFT code, r²SCAN+rVV10 single point with Bader charges (12 atoms, 288 k-points, spin-polarised): 74 s on 16 vCPUs (Intel Xeon)."]}}